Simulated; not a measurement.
{"material": "amorphous SiO₂/largely crystalline HfO₂ with an oxide layer of 75% Sc and 25% La", "family": "dipole layers between amorphous silica and largely crystalline hafnia", "design": {"dopant": "La", "codopant": "Sc", "share": 75}, "added_cations_1e14_per_cm2": {"La": 1.81, "Sc": 5.44}, "method": "Learned potentials made this structure. NEP89 quenched the two films, and PET-MAD relaxed them, and then, with every mass set to 25 u, melted the middle of the stack at 5000 K, held it at 3200 K for 4.5 ps, cooled it to 1400 K in 9 ps and then to 100 K, and relaxed it. r²SCAN at 500 eV (PAW, Γ point, dipole correction) then relaxed it for up to 12 steps, towards 0.12 eV/Å. Atoms tagged 0 stayed where the potentials put them, and those tagged 2 moved as one body. The undoped stacks' and crystalline oxides' values were calculated beforehand in the DFT code, with the same PAW files. A threshold shift is the vacuum step of a blank, which is the same stack with a layer of HfO₂, less this stack's.", "check_against_measurements": "This method missed its check: for six elements, differences between mean shifts were 0.32 V off, where 0.25 was allowed and predicting no change gives 0.44. That supports a large change's direction, and not its size. The other quantities are unchecked. Measured with Sc alone, in other stacks: −0.05 V for a whole film of its oxide, with fixed charge taken out (Adachi et al., ECS Transactions 11(4), 157, 2007).", "limits": "There is no silicon channel, gate metal or fixed charge, and the layer was put at the interface by hand. The potentials have no explicit long-range electrostatics. PET-MAD's energies favour large dipoles more than r²SCAN's do, so it probably exaggerates differences between layers. The slab's free faces can set its gap. The melt's height is fixed by an assumed volume for each oxide, which the added thickness mostly repeats.", "note": "This is one small glass. Its step scatters from glass to glass by 0.6 to 1.2 V, depending on the layer, so only the mean of many is a prediction. A state's shares are as the DFT code divides it among the atoms, and another division would give other shares.", "zero_of_the_shifts": "The blank only adds HfO₂ to HfO₂, which should shift nothing, yet its vacuum step lies 0.26 ± 0.05 V from that of the stack with no layer, for an unknown cause. So the zero of these shifts is unsure by about that much, and those from the blank were mostly more negative than the measured ones.", "threshold_shift_of_all_cells_V": {"mean": -0.344, "standard_error": 0.061, "cells": 128, "mean_from_the_stack_with_no_layer": -0.079}, "r2SCAN": {"vacuum_step_hafnia_less_silica_eV": -1.198, "slab_gap_eV": 4.17, "highest_filled_state_shares": {"O": 0.95, "Si": 0.01, "Hf": 0.02, "Sc": 0.01, "La": 0.01}, "lowest_empty_state_shares": {"O": 0.38, "Si": 0.0, "Hf": 0.57, "Sc": 0.05, "La": 0.01}, "threshold_shift_V": -0.373, "largest_force_left_eV_per_angstrom": 0.518, "dopants": {"La": {"effective_coordination_number": 5.82, "oxygen_bond_angstrom": 2.446, "share_of_its_oxygens_on_Si": 0.5, "share_of_its_oxygens_on_Hf": 0.5}, "Sc": {"effective_coordination_number": 4.76, "oxygen_bond_angstrom": 2.067, "share_of_its_oxygens_on_Si": 0.5, "share_of_its_oxygens_on_Hf": 0.42}}, "Si_O_Si_bridges": 41, "oxygens_on_one_Si": 14, "O_O_bonds": 0}, "structure_from_the_learned_potentials": {"cell_angstrom": [10.5, 10.5, 29.0], "elements": "O Si Si O O Si Si O O Si O O O O O O Si Si O O O O O Si O O O O O Si O O Si Si Si O O O O O Si O Si O O Si O Si O O O O O O Si Si Si O Si O Si O O O O O Si Si Si O O O O O O O Hf O O Hf Hf O Hf O Hf O O Hf O O O Hf O O Hf O Hf O O Hf O O O O Hf O O O Hf Hf O O O Hf O Hf O Hf O O O Hf O Hf O Hf O O O Hf O O Hf O O Hf O Hf O O O Hf O O O O O Sc La O Sc Sc O O O La O O O O O Sc Sc Sc", "tags": "01110110100100100000110011110000010110001101001101000110001101001101100012212112121121211212222111121122221221122221211121122112121112212211212211111111111111111111", "positions_angstrom": [[3.617, 1.126, 7.536], [10.047, 0.291, 12.05], [4.906, 7.619, 12.838], [7.529, 0.901, 9.944], [2.63, 7.328, 5.709], [4.87, 4.97, 11.982], [2.756, 2.617, 11.55], [6.095, 4.151, 5.946], [8.031, 5.202, 13.53], [1.507, 3.139, 6.332], [9.418, 0.23, 6.163], [10.228, 8.01, 10.674], [2.141, 4.634, 6.093], [0.182, 6.115, 6.155], [6.007, 2.903, 10.368], [10.441, 2.784, 6.0], [6.279, 2.517, 6.136], [1.749, 6.162, 6.485], [7.219, 9.412, 7.015], [8.988, 1.961, 8.086], [1.374, 3.255, 12.077], [4.057, 6.191, 12.803], [2.459, 2.173, 5.435], [8.832, 9.543, 7.116], [5.675, 4.185, 13.105], [2.156, 8.421, 10.146], [4.808, 8.273, 11.338], [0.399, 8.4, 15.184], [9.32, 8.074, 6.72], [2.61, 7.685, 8.805], [4.846, 8.746, 6.476], [6.202, 2.205, 7.735], [6.778, 5.261, 6.937], [7.932, 6.631, 12.788], [9.443, 6.507, 7.091], [10.029, 1.083, 10.591], [7.9, 2.325, 12.228], [1.699, 2.822, 7.927], [9.465, 6.393, 8.723], [7.808, 2.2, 5.685], [9.326, 7.963, 15.086], [5.586, 5.862, 10.779], [3.26, 8.761, 6.252], [8.251, 6.479, 11.195], [5.09, 1.649, 5.42], [9.194, 1.832, 6.461], [2.749, 1.88, 10.088], [1.118, 8.411, 11.394], [9.324, 9.931, 8.614], [0.134, 5.425, 11.082], [3.969, 6.852, 9.118], [2.619, 8.9, 7.73], [6.53, 4.688, 8.436], [0.907, 9.884, 12.083], [6.834, 1.728, 11.143], [3.077, 2.262, 8.563], [6.088, 8.315, 7.382], [6.265, 6.781, 6.892], [9.67, 6.521, 10.36], [4.399, 8.611, 13.986], [3.602, 1.123, 5.905], [6.048, 0.702, 12.121], [8.343, 5.433, 6.592], [1.749, 6.509, 8.093], [6.478, 7.292, 13.032], [9.033, 7.535, 13.565], [5.746, 3.326, 8.814], [9.011, 0.866, 9.318], [5.195, 7.324, 10.059], [5.972, 8.356, 9.015], [3.092, 10.142, 5.402], [4.138, 3.494, 8.663], [8.375, 3.241, 15.251], [0.314, 7.922, 21.574], [0.363, 9.673, 23.529], [6.885, 9.742, 19.888], [1.729, 9.671, 22.054], [4.217, 1.708, 18.192], [6.506, 2.651, 19.899], [6.978, 2.665, 22.073], [0.308, 7.876, 19.45], [5.566, 0.92, 21.584], [8.058, 9.787, 17.423], [3.971, 4.365, 18.598], [9.569, 4.416, 23.165], [0.926, 5.239, 14.099], [8.421, 9.669, 23.594], [9.514, 2.617, 16.762], [1.363, 4.567, 17.752], [8.089, 4.414, 21.786], [9.365, 0.685, 16.832], [6.977, 6.166, 22.072], [3.164, 9.67, 23.588], [8.423, 6.169, 23.594], [1.728, 2.67, 22.051], [9.404, 3.303, 18.571], [5.664, 8.117, 19.5], [9.511, 6.098, 19.139], [7.068, 4.741, 17.749], [6.981, 9.667, 22.068], [1.54, 9.411, 19.913], [8.289, 9.112, 15.551], [5.607, 2.665, 23.545], [5.562, 4.414, 21.586], [1.727, 6.172, 22.054], [2.844, 7.922, 21.77], [3.428, 0.852, 15.042], [8.092, 7.917, 21.781], [9.568, 7.918, 23.164], [5.816, 4.411, 19.277], [5.462, 2.979, 15.822], [5.563, 7.91, 21.586], [8.422, 2.664, 23.598], [9.57, 0.918, 23.163], [5.608, 6.163, 23.545], [2.835, 9.405, 18.276], [0.312, 4.42, 21.573], [5.598, 0.859, 19.466], [6.555, 0.617, 17.662], [4.321, 9.736, 19.631], [0.365, 2.671, 23.53], [5.019, 1.103, 16.242], [6.124, 0.4, 14.726], [4.311, 4.419, 23.166], [5.607, 9.667, 23.535], [0.224, 4.447, 19.461], [1.536, 6.157, 19.924], [2.846, 0.919, 21.768], [6.747, 8.026, 17.703], [4.311, 7.918, 23.166], [1.536, 7.815, 17.835], [4.244, 9.498, 16.78], [2.345, 2.593, 17.983], [2.842, 4.423, 21.77], [0.364, 6.169, 23.531], [8.046, 6.442, 17.8], [0.317, 0.925, 21.572], [4.312, 0.918, 23.165], [3.388, 1.542, 12.521], [9.215, 8.606, 18.491], [8.094, 0.917, 21.778], [6.559, 4.382, 14.927], [3.165, 2.67, 23.581], [3.165, 6.172, 23.586], [6.614, 6.26, 19.847], [10.122, 1.218, 13.442], [1.673, 7.407, 12.488], [4.516, 0.218, 13.379], [9.757, 3.649, 13.013], [1.589, 2.818, 19.765], [7.723, 0.684, 13.539], [1.169, 6.496, 15.57], [6.04, 6.14, 15.648], [0.931, 2.492, 16.293], [3.049, 6.473, 16.119], [1.232, 0.328, 15.25], [3.569, 4.121, 11.46], [8.662, 10.015, 12.311], [9.266, 6.665, 16.154], [4.196, 7.392, 18.394], [1.951, 0.559, 17.592], [1.814, 5.454, 12.331], [2.789, 5.985, 18.17], [4.731, 7.599, 16.108]]}, "structure_after_r2SCAN": {"cell_angstrom": [10.5, 10.5, 29.0], "elements": "O Si Si O O Si Si O O Si O O O O O O Si Si O O O O O Si O O O O O Si O O Si Si Si O O O O O Si O Si O O Si O Si O O O O O O Si Si Si O Si O Si O O O O O Si Si Si O O O O O O O Hf O O Hf Hf O Hf O Hf O O Hf O O O Hf O O Hf O Hf O O Hf O O O O Hf O O O Hf Hf O O O Hf O Hf O Hf O O O Hf O Hf O Hf O O O Hf O O Hf O O Hf O Hf O O O Hf O O O O O Sc La O Sc Sc O O O La O O O O O Sc Sc Sc", "tags": "01110110100100100000110011110000010110001101001101000110001101001101100012212112121121211212222111121122221221122221211121122112121112212211212211111111111111111111", "positions_angstrom": [[3.617, 1.126, 7.536], [10.076, 0.359, 12.006], [4.927, 7.651, 12.78], [7.544, 0.9, 9.926], [2.63, 7.328, 5.709], [4.907, 4.993, 11.949], [2.788, 2.623, 11.479], [6.095, 4.151, 5.946], [8.054, 5.314, 13.527], [1.507, 3.139, 6.332], [9.418, 0.23, 6.163], [10.228, 8.029, 10.687], [2.141, 4.634, 6.093], [0.182, 6.115, 6.155], [6.017, 2.905, 10.359], [10.441, 2.784, 6.0], [6.279, 2.517, 6.136], [1.749, 6.162, 6.485], [7.219, 9.412, 7.015], [8.988, 1.961, 8.086], [1.388, 3.289, 11.902], [4.06, 6.228, 12.725], [2.459, 2.173, 5.435], [8.832, 9.543, 7.116], [5.722, 4.244, 13.066], [2.161, 8.349, 10.182], [4.777, 8.298, 11.288], [0.367, 8.642, 14.952], [9.32, 8.074, 6.72], [2.61, 7.685, 8.805], [4.846, 8.746, 6.476], [6.202, 2.205, 7.735], [6.778, 5.261, 6.937], [7.95, 6.707, 12.735], [9.443, 6.507, 7.091], [10.072, 1.112, 10.536], [7.941, 2.363, 12.178], [1.699, 2.822, 7.927], [9.465, 6.393, 8.723], [7.808, 2.2, 5.685], [9.292, 8.206, 14.905], [5.616, 5.885, 10.746], [3.26, 8.761, 6.252], [8.248, 6.48, 11.147], [5.09, 1.649, 5.42], [9.194, 1.832, 6.461], [2.767, 1.825, 10.06], [1.105, 8.45, 11.402], [9.324, 9.931, 8.614], [0.146, 5.45, 10.967], [3.969, 6.852, 9.118], [2.619, 8.9, 7.73], [6.53, 4.688, 8.436], [0.935, 9.931, 12.041], [6.87, 1.739, 11.127], [3.077, 2.262, 8.563], [6.088, 8.315, 7.382], [6.265, 6.781, 6.892], [9.656, 6.555, 10.327], [4.395, 8.67, 13.896], [3.602, 1.123, 5.905], [6.092, 0.703, 12.083], [8.343, 5.433, 6.592], [1.749, 6.509, 8.093], [6.512, 7.402, 12.945], [9.09, 7.646, 13.404], [5.746, 3.326, 8.814], [9.02, 0.869, 9.306], [5.199, 7.334, 10.042], [5.972, 8.356, 9.015], [3.092, 10.142, 5.402], [4.138, 3.494, 8.663], [8.306, 3.243, 15.145], [0.352, 8.181, 21.306], [0.401, 9.932, 23.26], [6.935, 9.969, 19.586], [1.767, 9.931, 21.785], [4.267, 1.979, 18.063], [6.536, 2.927, 19.642], [7.016, 2.924, 21.804], [0.324, 8.124, 19.19], [5.605, 1.179, 21.315], [8.018, 9.988, 17.23], [3.95, 4.633, 18.274], [9.608, 4.675, 22.896], [1.034, 5.25, 13.784], [8.46, 9.928, 23.326], [9.453, 2.73, 16.689], [1.378, 4.757, 17.549], [8.127, 4.674, 21.517], [9.466, 0.79, 16.796], [7.016, 6.425, 21.804], [3.203, 9.929, 23.32], [8.462, 6.428, 23.326], [1.767, 2.93, 21.783], [9.4, 3.526, 18.45], [5.644, 8.37, 19.239], [9.541, 6.325, 18.927], [7.066, 4.935, 17.426], [7.019, 9.926, 21.799], [1.524, 9.7, 19.692], [8.309, 9.467, 15.248], [5.646, 2.924, 23.276], [5.6, 4.674, 21.317], [1.766, 6.431, 21.785], [2.882, 8.181, 21.501], [3.419, 0.953, 14.901], [8.13, 8.176, 21.512], [9.606, 8.177, 22.895], [5.792, 4.644, 18.967], [5.303, 3.217, 15.713], [5.602, 8.17, 21.317], [8.46, 2.924, 23.329], [9.608, 1.177, 22.894], [5.647, 6.422, 23.276], [2.857, 9.698, 18.127], [0.35, 4.679, 21.304], [5.656, 1.12, 19.233], [6.627, 0.928, 17.432], [4.364, 9.984, 19.47], [0.403, 2.93, 23.261], [4.969, 1.306, 16.106], [6.096, 0.56, 14.643], [4.349, 4.678, 22.898], [5.645, 9.926, 23.267], [0.255, 4.701, 19.224], [1.56, 6.435, 19.644], [2.884, 1.178, 21.499], [6.691, 8.265, 17.404], [4.349, 8.177, 22.898], [1.569, 8.177, 17.624], [4.328, 9.769, 16.681], [2.4, 2.921, 17.786], [2.88, 4.683, 21.502], [0.402, 6.428, 23.262], [8.032, 6.69, 17.657], [0.355, 1.184, 21.304], [4.35, 1.177, 22.896], [3.421, 1.593, 12.466], [9.147, 8.752, 18.275], [8.133, 1.176, 21.509], [6.544, 4.529, 14.938], [3.204, 2.929, 23.312], [3.203, 6.431, 23.317], [6.633, 6.492, 19.536], [10.17, 1.319, 13.358], [1.665, 7.459, 12.552], [4.544, 0.266, 13.307], [9.759, 3.724, 13.013], [1.65, 3.072, 19.557], [7.766, 0.729, 13.554], [1.53, 6.977, 14.537], [5.94, 6.327, 15.443], [0.823, 2.727, 16.11], [3.048, 6.84, 15.788], [1.202, 0.561, 15.187], [3.621, 4.123, 11.39], [8.706, 10.082, 12.279], [9.027, 6.991, 15.972], [4.173, 7.605, 18.179], [2.037, 0.872, 17.419], [1.857, 5.353, 12.014], [2.693, 6.289, 17.76], [4.802, 7.857, 15.975]]}, "run_times": ["melt and quench of 2 cells with the learned potential PET-MAD, 64 runs (164 atoms): 1,986 to 5,424 s each on 4 vCPUs (AMD EPYC, Intel Xeon).", "r²SCAN relaxation, 128 runs (164 atoms): 110 to 802 s each on 16 vCPUs (AMD EPYC, Intel Xeon).", "HSE06 single point, 4 runs (164 atoms): 373 to 626 s each on 16 vCPUs (AMD EPYC, Intel Xeon)."]}